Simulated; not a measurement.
{"formula": "CoSbS", "space_group": "Pbca", "property": "refractive index and optical absorption", "method": {"name": "r²SCAN by independent particles, moved to HSE06's gap, without excitons, local fields, phonons or spin–orbit coupling", "program": "dft", "known_error": "In our tests on 54 crystals with direct gaps over 1.2 eV, it missed the refractive index measured below the gap by 3% on average, while Abbe numbers were about a quarter too high, and absorption near the edge was often only half the measured."}, "notes": ["If p, d or f levels of Sb form a band edge, spin–orbit coupling mixes them, which can brighten a weak or forbidden transition, though not one that parity forbids.", "The onsets share the error of HSE06's gap. In our tests on eight compounds of Cr, Fe, Co or Ni without moments, HSE06's gap was always wider than the measured one, by 0.5 to 2.3 eV, about as much as it lay above plain r²SCAN's.", "Coordinates of k are in the reciprocal axes of the conventional cell."], "caution": "Some of these results are doubtful; see the notes after them.", "structure": {"cell": {"a": 5.845, "b": 5.924, "c": 11.669}, "sites": [["Co", "8c", 0.0152, 0.1801, 0.1401], ["Sb", "8c", 0.1297, 0.1916, 0.9305], ["S", "8c", 0.1254, 0.5563, 0.1859]], "relaxed_in": "r²SCAN", "starting_structure": "a calculated one from the Materials Project"}, "values": {"refractive_index_at_long_wavelengths": 4.29, "electronic_permittivity": 18.4, "refractive_index_at_589_nm": 5.59, "refractive_index_at_589_nm_by_polarisation": {"along a": 5.6, "along b": 5.28, "along c": 5.91}, "birefringence_at_long_wavelengths": 0.36, "birefringence_at_589_nm": 0.632, "abbe_number": null, "onset_of_direct_absorption_at_1_per_μm_eV": 1.24, "onset_above_band_gap_eV": 0.24, "onset_of_direct_absorption_at_10_per_μm_eV": 1.74, "direct_absorption_at_589_nm_per_μm": 35, "efficiency_of_an_ideal_solar_cell_0.5_μm_thick_by_direct_absorption_percent": 24.4}, "ground_state": {"method": "r²SCAN", "program": "dft", "energy_above_hull_meV_per_atom": 50, "magnetic_order": "none"}, "notes_on_the_results": {"notes": ["Every transition is moved up by 0.52 eV, which makes the least direct gap 1.24 eV, as in HSE06. The band gap in HSE06 is 1.00 eV, and without phonons nothing is absorbed between the two.", "The transition across r²SCAN's least direct gap, at a point near k = (0, 0.05, 0.36), is weak: its Kane energy 2|p|²/m is 0.02 eV, as a mean over polarisations (0.05 along a, 0.00 along b and 0.00 along c). The first transition at that point whose mean Kane energy is 1 eV or more lies 0.89 eV higher.", "The polarisations' onsets lie close together: their spread, from where one reaches 1 per μm to where all do, is 0.03 eV.", "Up to 8 eV, the mean ε₂, smoothed, has a peak of 24 at 2.4 eV.", "Light of 589 nm lies above the direct gap, so the index there is the real part of a complex one, which we haven't tested and which can change fast with the wavelength. The mean index doesn't rise from 656 nm to 486, where it is 5.69 and 4.51, so it has no Abbe number.", "Sunlight (AM1.5G) offers 48.4 mA/cm² above the band gap of 1.00 eV, of which a film 500 nm thick on a mirror, with no reflection at its front, absorbs 37.9 by direct transitions. With only the radiative loss of a perfect absorber with that gap, a film's efficiency would be 24.4%.", "If this gap lies between the filled and the empty d levels of Co, HSE06 may overstate it, since in pyrite it sets such levels over 1 eV farther apart than GW does (Zhang and Jiang, 2021, Front. Chem. 9, 747972). The onsets would then be too high, and the index too low.", "The remaining notes are on the crystal's structure and ground state.", "The crystal lies 50 meV per atom above another structure of this formula, a measured one (COD 9004094) in space group Pbca too but with its atoms arranged differently.", "In r²SCAN, a gap as narrow as this crystal's is often half the real one, or less."]}, "run_times": {"this_property": ["HSE06 single point with band energies (24 atoms, 75 k-points, bands at 10 k-points): 81 s on 32 vCPUs (AMD EPYC).", "HSE06 single point (24 atoms, 75 k-points): 3.0 min on 32 vCPUs (AMD EPYC).", "r²SCAN single point with independent-particle optics, 2 runs (24 atoms, 72 k-points): 79 s (1 k-point for the optics, 73 empty bands) and 36 min (122 empty bands) on 4 vCPUs (AMD EPYC).", "Together these used 4.8 vCPU-hours."]}}